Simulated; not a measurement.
{"kind": "a ferroelectric domain wall's energy and its barrier to moving", "material": "BeO", "phase": "wurtzite (P6₃mc), whose non-polar parent has flat hexagonal layers. That phase is assumed, and needn't be the stable one, nor switch in practice", "condition": "a bulk crystal strained across its polar axis, by −2% in both directions, with c relaxed, as in a film", "wall": "180° wall on (10-10), the zigzag inversion boundary IDB*", "method": "Plane-wave PAW DFT at 0 K, with no applied field and no zero-point energy, in our DFT code, whose builds are named with the runs below. The main method is r²SCAN+rVV10, on whose forces the structures were relaxed. The periodic cell has 36 sites and two walls, and is 21 Å long. Its first two vectors are the single domain's, and its third was free, under that domain's own stress, so that the energies are enthalpies. The two domains were joined at a plane and relaxed, from 3 starts. The learned potential PET-MAD then relaxed 15 shaken or shifted copies of one wall, and found no other low form that passed our tests. The step is a climbing elastic band of 7 images, on which one wall moves by 2.28 Å to its next like place, everywhere at once. PET-MAD relaxed 4 starting paths, and DFT 1 of them, with steps that the potential proposed. All that was done again in r²SCAN and PBEsol, each from its own relaxed crystal. The values in LDA and HSE06 are single points on the main method's structures, stretched to each one's own lattice, which tend to agree better than separate relaxations would. Our DFT code's energies are on a 4×7×1 k-mesh through Γ, where the relaxations had it shifted, at a cutoff of 540 eV (510 in HSE06). Its search for lower electronic states was on for each of those points, which were closed shells, without spin. A real wall moves far more easily, by small nuclei and with the help of heat.", "numerical_checks": "In a few early wurtzites and PbTiO₃, VASP's wall energies and barriers on the same structures lay within 3% of these. In 19 walls a search three times as wide changed no energy by over 0.1%, and lowered no barrier by over 3.4 mJ/m² (7%). In short cells of 17 wurtzites and PbTiO₃ the RPA's wall energies lay 3 to 14% over r²SCAN's, and its barriers within 9%. In AgI, CuI and CuBr its energies were 25 to 290% higher, and its barriers up to 41%. In nine fluorites its energies lay within 3%, but for the Pbca wall's, which were about 10 mJ/m² (35 to 71%) lower, and its barriers were up to 54% higher. In longer cells GaN's values moved by under 1%, and the energy and barrier of PbTiO₃'s 90° wall by 1.5 and 11%.", "series": ["The 180° wall on (10-10), the zigzag inversion boundary IDB*, in bulk BeO that is strained across its polar axis, changing the biaxial strain"], "lab_check": "No measured barrier or binding energy was found, nor any directly measured wall energy, so those are unchecked. The main method met five of six marks on walls' structure and gap, which were set beforehand. At GaN's (10-10) wall one domain's Ga layers lie 7.5 pm along c from the other's N layers, against a measured 8 ± 1 (7% less), and the wall expands by 4.7 pm, against 0 ± 4, which is the miss (1.7% of the planes' spacing; Labat et al., doi:10.1021/acsnano.5b03857). That plane is lower than (11-20), as is seen. The gap there is unchanged within 0.4%, where luminescence suggests a fall of 0.55% (arXiv:1607.04036). That met its mark only barely, so small changes of a gap shouldn't be trusted. In GaN with 31% Sc, the steps between facing columns are 2% larger for the metals, and 15% smaller for N, than those imaged in a film that its authors modelled at that share (arXiv:2312.08645).", "wall_energy_mJ_per_m2": {"r²SCAN+rVV10": 250.0, "r²SCAN": 233.9, "PBEsol": 244.1, "LDA": 274.0, "HSE06": 225.8}, "barrier_to_one_step_mJ_per_m2": {"r²SCAN+rVV10": 581.3, "r²SCAN": 572.2, "PBEsol": 558.6, "LDA": 611.4, "HSE06": 577.0}, "agreement": "The methods agree on the sign of the wall's energy, and span 18% of the largest value. The methods agree on the sign of the barrier, and span 9% of the largest value.", "frame": "The wall lies in the xy plane, with the domain A above it and B below, and a step moves it upwards, so that B grows. From the non-polar parent, A's cations are shifted against its anions towards +x, and B's towards −x, and at a 90° wall both towards +z as well. A row is a line of atoms along x.", "in_r²SCAN+rVV10": {"single_domain": {"lattice_Å": {"a": 2.633, "c": 4.394}, "tensile_stress_GPa": {"a": -12.3, "c": 0.0}, "change_of_polarisation_as_the_wall_passes_by_Berry_phases_µC_per_cm2": 261.2}, "expansion_across_the_wall_pm": 2, "offset_of_A's_cation_lattice_from_B's_along_x_and_y_pm": [72, 0], "rows_across_the_wall": {"columns": "element, height above the wall (Å), shift along x (Å) from the middle of its three anions in the basal plane and the two along c", "rows": ["Be -3.8 -0.549", "Be -3.0 -0.554", "Be -1.5 -0.555", "Be -0.8 -0.466", "Be 0.8 0.466", "Be 1.5 0.555", "Be 3.0 0.554", "Be 3.8 0.548", "Be 5.3 0.550"]}, "bonds_and_charges": {"about": "An ion's neighbours are the counter-ions within 1.27 times the mean of its three shortest bonds.", "in_a_domain": {"Be": {"ions_by_number_of_neighbours": {"4": 2}, "shortest_mean_longest_bond_Å": [1.617, 1.624, 1.647], "least_and_most_Bader_charge": [1.75, 1.75]}, "O": {"least_and_most_Bader_charge": [-1.75, -1.75]}}, "within_2.9_Å_of_the_wall": {"Be": {"ions_by_number_of_neighbours": {"4": 4}, "shortest_mean_longest_bond_Å": [1.599, 1.616, 1.659], "least_and_most_Bader_charge": [1.75, 1.75]}, "O": {"least_and_most_Bader_charge": [-1.76, -1.75]}}, "the_same_at_the_top_of_the_step": {"Be": {"ions_by_number_of_neighbours": {"3": 1, "4": 4}, "shortest_mean_longest_bond_Å": [1.552, 1.607, 1.711], "least_and_most_Bader_charge": [1.75, 1.76]}, "O": {"least_and_most_Bader_charge": [-1.77, -1.74]}}}, "step": {"wall's_area_in_the_cell_Å2": 11.6, "images'_energies_meV": [0, 156, 365, 420, 349, 420, 366, 158, 0], "share_of_the_step's_dipole_by_formal_charges": [0.0, 0.11, 0.23, 0.32, 0.5, 0.67, 0.77, 0.89, 1.0], "furthest_move": "Be, by 0.69 Å", "order": "The cell's 2 moving rows go one after another.", "field_that_would_tilt_every_image_below_the_start_to_first_order_MV_per_cm": 37.0}}, "in_r²SCAN": {"lattice_Å": {"a": 2.637, "c": 4.4}, "tensile_stress_GPa": {"a": -12.1, "c": 0.0}, "change_of_polarisation_as_the_wall_passes_by_Berry_phases_µC_per_cm2": 260.1}, "in_PBEsol": {"lattice_Å": {"a": 2.638, "c": 4.403}, "tensile_stress_GPa": {"a": -11.5, "c": 0.0}, "change_of_polarisation_as_the_wall_passes_by_Berry_phases_µC_per_cm2": 260.5}, "band_edges": {"about": "On the k-mesh, with the potentials lined up in the middles of the domains.", "r²SCAN+rVV10": {"gap_of_a_single_domain_eV": 8.838, "gap_of_the_cell_with_walls_eV": 8.841, "shifts_of_its_valence_and_conduction_edges_eV": [-0.02, -0.02]}, "HSE06": {"gap_of_a_single_domain_eV": 9.956, "gap_of_the_cell_with_walls_eV": 9.965, "shifts_of_its_valence_and_conduction_edges_eV": [-0.02, -0.01]}}, "structure_in_r²SCAN+rVV10": {"about": "The atoms within 5.5 Å of the plane where the domains were joined, in Å.", "cell": [[4.394, 0.0, 0.0], [0.0, 2.633, 0.0], [0.0, 1.317, 20.559]], "atoms": ["Be 1.828 1.317 -5.326", "O 0.180 1.317 -5.327", "Be -0.369 1.317 -3.803", "O 2.377 1.317 -3.803", "Be 1.825 0.000 -3.049", "O 0.180 0.000 -3.047", "Be -0.372 0.000 -1.515", "O 2.386 0.000 -1.521", "Be 1.838 1.317 -0.798", "O 0.179 1.317 -0.793", "Be 0.338 1.317 0.806", "O 1.997 1.317 0.802", "Be 2.547 2.634 1.524", "O -0.211 2.634 1.530", "Be 0.351 2.634 3.057", "O 1.995 2.634 3.056", "Be 2.543 1.317 3.813", "O -0.202 1.317 3.812", "Be 0.349 1.317 5.334", "O 1.995 1.317 5.335"]}, "run_times": ["r²SCAN+rVV10 relaxation of the unit cell in our DFT code, with starts or steps proposed by the learned potential PET-MAD, and its Berry phases, 2 runs (4 atoms): 25 to 26 s each on 8 vCPUs (AMD EPYC).", "r²SCAN+rVV10 relaxations and elastic bands of a clean wall in our DFT code, with starts or steps proposed by the learned potential PET-MAD (36 atoms): 152 s on 16 vCPUs (AMD EPYC).", "r²SCAN+rVV10 single points in our DFT code, with a search for lower electronic states (36 atoms): 20 s on 16 vCPUs (AMD EPYC).", "LDA relaxation of the unit cell in our DFT code, with starts or steps proposed by the learned potential PET-MAD, and its Berry phases, 2 runs (4 atoms): 25 to 32 s each on 8 vCPUs (AMD EPYC).", "LDA single points in our DFT code, with a search for lower electronic states (36 atoms): 9 s on 16 vCPUs (AMD EPYC).", "HSE06 relaxation of the unit cell in our DFT code, with starts or steps proposed by the learned potential PET-MAD, 2 runs (4 atoms): 17 to 20 s each on 8 vCPUs (AMD EPYC).", "HSE06 single points in our DFT code, with a search for lower electronic states (36 atoms): 13 s on one H200.", "r²SCAN relaxation of the unit cell in our DFT code, with starts or steps proposed by the learned potential PET-MAD, and its Berry phases, 2 runs (4 atoms): 28 to 42 s each on 8 vCPUs (AMD EPYC).", "r²SCAN relaxations and elastic bands of a clean wall in our DFT code, with starts or steps proposed by the learned potential PET-MAD (36 atoms): 140 s on 16 vCPUs (AMD EPYC).", "r²SCAN single points in our DFT code, with a search for lower electronic states (36 atoms): 15 s on 16 vCPUs (AMD EPYC).", "PBEsol relaxation of the unit cell in our DFT code, with starts or steps proposed by the learned potential PET-MAD, and its Berry phases, 2 runs (4 atoms): 18 to 27 s each on 8 vCPUs (AMD EPYC).", "PBEsol relaxations and elastic bands of a clean wall in our DFT code, with starts or steps proposed by the learned potential PET-MAD (36 atoms): 202 s on 16 vCPUs (AMD EPYC).", "PBEsol single points in our DFT code, with a search for lower electronic states (36 atoms): 8 s on 16 vCPUs (AMD EPYC)."]}